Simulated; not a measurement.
{"formula": "TiTaFe2", "space_group": "P4/mmm", "property": "electric field gradients and quadrupole couplings", "method": {"name": "r²SCAN", "program": "dft", "known_error": "In our tests on 74 crystals, none a known magnet or with a U, 83 quadrupole couplings lay typically 10% from the measured ones, but small ones can be far off, and in four salts with nearly degenerate d orbitals Fe's Mössbauer splittings were mostly 1.6 to 3 times too large."}, "notes": ["The gradients are for atoms at rest. Vzz is the tensor's principal value of largest size. A coupling is the size of eQVzz/h, for the isotope's tabulated quadrupole moment Q (Stone, IAEA, INDC(NDS)-0833, 2021).", "Spin–orbit coupling is left out, which can move the gradients at and beside Ta. In our tests it moved some heavy elements' by next to nothing, and Bi's in Bi₂Se₃ by over half.", "The gradients are those of the magnetic state, whose order, uneven filling of the orbitals or slight distortion can give a site a gradient or an asymmetry that the structure's symmetry forbids. Where it makes a site's atoms differ, the largest is given. An NQR line leaves out the hyperfine field of that order, which would split it.", "The remaining notes are on the crystal's structure and ground state.", "r²SCAN puts the magnetic metals Cr, Fe and Co too low in energy beside many of their compounds, so one that has been made can seem unstable, most of all where that element is among its competing phases.", "r²SCAN can give a metal moments that are too large, or that the real one lacks, and can choose the wrong order."], "caution": "Some of these results are doubtful; see the notes after them.", "structure": {"cell": {"a": 3.021, "c": 6.039}, "sites": [["Ti", "1a", 0, 0, 0], ["Ta", "1b", 0, 0, 0.5], ["Fe", "2h", 0.5, 0.5, 0.2483]], "relaxed_in": "r²SCAN", "starting_structure": "a calculated one from the Alexandria database"}, "values": {"sites": {"Ti": {"Vzz_1e21_V_per_m2": -0.4, "asymmetry": 0.0, "Vzz_axis": "along c", "isotope": "49Ti", "quadrupole_coupling_size_MHz": 2.39, "highest_NQR_line_MHz": 0.513}, "Ta": {"Vzz_1e21_V_per_m2": 2.33, "asymmetry": 0.0, "isotope": "181Ta", "quadrupole_coupling_size_MHz": 178, "highest_NQR_line_MHz": 38.2}, "Fe": {"Vzz_1e21_V_per_m2": 0.09, "asymmetry": 0.0}}}, "ground_state": {"method": "r²SCAN", "program": "dft", "energy_above_hull_meV_per_atom": 35, "magnetic_order": "ferrimagnetic"}, "notes_on_the_results": {"notes": ["At Ta and Fe, a coarser mesh of k-points may change the gradient by up to a quarter, or by 0.04 × 10²¹ V/m² where it is small.", "The remaining notes are on the crystal's structure and ground state.", "Another structure of this formula, one from the Materials Project in space group Fm-3m, lies 6 meV per atom below the crystal."]}, "run_times": {"this_property": ["r²SCAN single point with electric field gradients, 2 runs (4 atoms, spin-polarised): 44 s (7,056 k-points) and 56 s (17,576 k-points) on 16 vCPUs."]}}